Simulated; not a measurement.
{"formula": "CsPmIn2Br6", "space_group": "R3", "property": "refractive index and optical absorption", "method": {"name": "r²SCAN+rVV10 by independent particles, moved to HSE06's gap, without excitons, local fields, phonons or spin–orbit coupling", "program": "our DFT code", "known_error": "We have no test with 4f electrons held in the core, and in our tests on 54 other crystals with direct gaps over 1.2 eV, it missed the refractive index measured below the gap by 3% on average."}, "notes": ["The 4f electrons of Pm are held in the core, so every transition from or to them is missing, and the real crystal can absorb light below these onsets.", "Spin–orbit coupling, which is left out, may lower the onsets.", "The onsets share the error of HSE06's gap. In our tests on six semiconductors with 4f electrons in the core, HSE06's gap was narrower than the measured one, mostly an edge of absorption, by 0.35 eV on average and by up to 0.6.", "Coordinates of k are in the reciprocal axes of the conventional cell.", "The remaining notes are on the crystal's structure and ground state.", "Pm is calculated as trivalent, with its 4f electrons held in the core, so their moment and levels are left out. Its PAW file is pslibrary's, regenerated with an added f projector that was set by agreement with VASP.", "The gap in r²SCAN+rVV10 is usually too narrow, but the 4f levels that are left out, above all Pr's and Tb's, can really lie inside a wide gap, and make the real one narrower still."], "caution": "The crystal's structure or ground state is in some doubt; see the notes after the results.", "structure": {"cell": {"a": 8.382, "c": 19.007}, "sites": [["Cs", "3a", 0, 0, 0], ["Pm", "3a", 0, 0, 0.4584], ["In", "3a", 0, 0, 0.2389], ["In", "3a", 0, 0, 0.7643], ["Br", "9b", 0.0559, 0.318, 0.5339], ["Br", "9b", 0.0459, 0.7667, 0.3565]], "relaxed_in": "r²SCAN+rVV10", "starting_structure": "a calculated one from the Alexandria database"}, "values": {"refractive_index_at_long_wavelengths": 1.98, "electronic_permittivity": 3.9, "refractive_index_at_589_nm": 2.07, "refractive_index_at_589_nm_by_polarisation": {"across c": 2.08, "along c": 2.04}, "birefringence_at_long_wavelengths": 0.027, "birefringence_at_589_nm": 0.035, "abbe_number": 14, "onset_of_direct_absorption_at_1_per_μm_eV": 4.01, "onset_above_band_gap_eV": 0.23, "onset_of_direct_absorption_at_10_per_μm_eV": 4.01, "direct_absorption_at_589_nm_per_μm": 0, "efficiency_of_an_ideal_solar_cell_0.5_μm_thick_by_direct_absorption_percent": 0.0}, "ground_state": {"method": "r²SCAN+rVV10", "program": "our DFT code", "energy_above_hull_meV_per_atom": 76, "magnetic_order_without_4f_moments": "none"}, "notes_on_the_results": {"notes": ["Every transition is moved up by 0.52 eV, which makes the least direct gap 4.01 eV, as in HSE06. The band gap in HSE06 is 3.78 eV, and without phonons nothing is absorbed between the two.", "The transition across r²SCAN+rVV10's least direct gap, at the zone-boundary point k = (0.5, 0, 0.5), is weak: its Kane energy 2|p|²/m is 0.33 eV, as a mean over polarisations (0.42 across c and 0.16 along c). The first transition at that point whose mean Kane energy is 1 eV or more lies 0.48 eV higher. But absorption is strong just above that gap, so the transition across the least direct gap doesn't describe the edge.", "Up to 11 eV, the mean ε₂, smoothed by 0.1 eV, has peaks of 4.8 at 4.5 eV and 6.0 at 6.0 eV.", "The remaining notes are on the crystal's structure and ground state.", "The crystal's relaxation moved far from the starting structure."]}, "run_times": {"this_property": ["Our DFT code, HSE06 single point with band energies (10 atoms, 16 k-points, bands at 4 k-points): 41 s on 16 vCPUs (AMD EPYC).", "Our DFT code, r²SCAN+rVV10 single point with independent-particle optics (10 atoms, 50 k-points, 114 bands, k·p interpolation between the k-points): 25 s on 4 vCPUs (AMD EPYC).", "Our DFT code, r²SCAN+rVV10 single point with independent-particle optics (10 atoms, 50 k-points, 1 k-point for the optics, 31 empty bands): 27 s on 4 vCPUs (AMD EPYC).", "Together these used 14 vCPU-minutes."]}}